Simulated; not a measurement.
{"formula": "Ni6RuPt", "space_group": "P4/mmm", "property": "magnetocrystalline anisotropy and orbital moments", "method": {"name": "r²SCAN with spin–orbit coupling, in the projected form, by second variation, summed by tetrahedra, without the spins' canting", "program": "dft", "known_error": "On 20 ferromagnetic metals in our tests, given their measured structures and orders, it had the measured easy direction for 16 and the anisotropy constant within a factor of two for 10, but another order can reverse its sign. r²SCAN has no unique form for spins that can tilt. On 60 random magnets with small cells, in the DFT code but with smearing, older PAW data and coarser k-meshes, the spin–orbit part in its multicollinear form, which we trust less, differed from the projected form's by a median of 21%, and had the other sign for 6."}, "notes": ["The anisotropy field is 2K/M, the magnetic hardness is √(K/μ₀M²), and the bound on the energy product is for a coercivity as large as that field.", "With so heavy an element, second variation can be a third off a self-consistent result.", "The anisotropy is for 0 K, and includes the dipolar energy. We haven't tested the orbital moments against measurements.", "An element's sites are numbered as they come in the structure.", "The remaining notes are on the crystal's structure and ground state.", "The magnetic orders were compared without spin–orbit coupling, which is strong on Ru, and can change which is lowest.", "r²SCAN can give a metal moments that are too large, or that the real one lacks, and can choose the wrong order."], "structure": {"cell": {"a": 3.619, "c": 7.19}, "sites": [["Ni", "1a", 0, 0, 0], ["Ni", "1b", 0, 0, 0.5], ["Ni", "4i", 0, 0.5, 0.2451], ["Ru", "1c", 0.5, 0.5, 0], ["Pt", "1d", 0.5, 0.5, 0.5]], "relaxed_in": "r²SCAN", "starting_structure": "a calculated one from the Alexandria database"}, "values": {"anisotropy_constant_MJ_per_m3": 3.4, "anisotropy_energy_meV_per_magnetic_atom": 0.29, "easy_axis": "c", "direction_is_clear_of_the_k_point_error": true, "anisotropy_field_T": 9.4, "magnetic_hardness_parameter": 2.27, "bound_on_the_energy_product_kJ_per_m3": 165, "spin_magnetisation_T": 0.91, "orbital_moments_μB": {"spins along c": {"Ni1": 0.063, "Ni2": -0.007, "Ni3": 0.057, "Ru": 0.064, "Pt": 0.139}, "spins along a": {"Ni1": 0.061, "Ni2": 0.035, "Ni3": 0.043, "Ru": 0.064, "Pt": 0.14}}}, "ground_state": {"method": "r²SCAN", "program": "dft", "energy_above_hull_meV_per_atom": 57, "magnetic_order": "ferromagnetic"}, "notes_on_the_results": {"notes": ["Spin–orbit coupling is added to the collinear state by second variation. In r²SCAN the spin moments within atomic spheres are Ni1 0.98, Ni2 0.90, Ni3 0.96, Ru 1.68, Pt 0.31 μB. The magnetic atoms are taken to be those of Ni1, Ni2, Ni3 and Ru.", "The easy axis is c. Spins at right angles to it, along a, cost 0.286 meV per magnetic atom more, so K = 3.40 MJ/m³, to within about 0.25 from the k-points and how they are summed.", "In meV per magnetic atom, the energy along a less that along c is made of +0.246 from spin–orbit coupling in second variation with smearing, +0.041 from removing the smearing and −0.002 from the dipolar fields between the atoms (without a sample's shape). Half the change in each element's spin–orbit energy is Ni −0.028, Ru −0.008, Pt +0.210. That splits what two elements cause together equally between them, and would add up to the first part if second order were exact.", "Orbital moments are means over a site's atoms, projected on orthogonalised (Löwdin) atomic orbitals, in second variation, and positive where parallel to the atom's spin.", "The dipolar part is summed over the spin density of the run without spin–orbit coupling. It leaves out each atom's field on itself, taking an atom to be all the points that lie nearest to it.", "In its projected form, r²SCAN sees the spin density only along the direction that is being tested, so a tilt of the spins away from that direction has no exchange field. Symmetry lets the spins cant when they lie along some of these directions. The projected form leaves out the energy of that canting, which can exceed the whole anisotropy, and reverse its sign.", "The finest k-mesh has 11,664 points. The directions' energies are summed on it by tetrahedra, which have no smearing but converge more slowly with the k-mesh. The density, the spin and orbital moments and the elements' shares have a Gaussian smearing of 0.1 eV. The PAW data and the cutoff, of 627 eV, are the defaults of the DFT code."]}, "run_times": {"this_property": ["r²SCAN single point (8 atoms, 432 k-points, spin-polarised): 50 s on 4 vCPUs (Intel Xeon).", "NumPy and SciPy, dipolar sum over the spin density: 7 s on 4 vCPUs (Intel Xeon).", "r²SCAN single point with force-theorem magnetic anisotropy, continued from the converged state, 2 runs (8 atoms, 432 k-points, spin-polarised): 10 min (3,456-point k-mesh for the non-self-consistent bands) and 17 min (11,664-point k-mesh for the non-self-consistent bands) on 4 vCPUs (Intel Xeon).", "Together these used 1.9 vCPU-hours."]}}